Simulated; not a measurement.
{"material": "amorphous Co₆₈Nb₁₈Fe₁₄", "nominal_atomic_percent": {"Co": 68.0, "Fe": 14.0, "Nb": 18.0}, "how_its_cells_were_made": "The learned potential PET-OMat-S 1.0 cooled 4 melts of about 100 atoms (starting temperature 1900 to 2100 K) at 15 to 16 K/ps, with its pressure corrected to DFT's, to 45% of their starting temperature, and then to 300 K in a few ps. VASP, in r²SCAN at one k-point, with collinear spin from a ferromagnetic start, then relaxed each glass's atoms and volume at 0 K. So fast a quench leaves more disorder than a real glass has, and the composition may really crystallise or unmix.", "cell": "Number 1 of 4. One cell's values scatter about the glass's.", "atoms_in_the_cell": {"Co": 68, "Fe": 14, "Nb": 18}, "structure": {"method": "A learned potential's quench, relaxed in r²SCAN by VASP.", "cubic_cell_side_angstrom": 10.71, "positions_angstrom": {"Co": [[10.2, 7.33, 2.39], [1.7, 9.37, 6.56], [8.67, 7.59, 8.56], [3.28, 2.78, 10.68], [10.33, 5.0, 4.16], [1.28, 8.56, 9.34], [5.55, 6.81, 5.74], [0.68, 1.17, 3.61], [4.95, 9.48, 5.19], [1.72, 3.45, 4.11], [0.04, 3.16, 2.48], [2.89, 8.88, 0.41], [7.26, 4.4, 0.3], [2.1, 4.75, 10.1], [6.16, 2.14, 7.78], [0.77, 0.14, 8.0], [7.04, 10.49, 5.88], [7.77, 2.49, 9.59], [8.61, 8.33, 6.07], [6.52, 8.16, 1.48], [0.53, 3.64, 6.34], [3.14, 9.77, 8.69], [2.1, 10.57, 2.08], [0.42, 6.34, 9.09], [4.61, 1.58, 1.99], [3.98, 8.24, 7.21], [5.34, 10.45, 7.68], [5.98, 5.1, 3.77], [6.02, 0.58, 3.68], [7.46, 5.96, 7.18], [4.23, 0.34, 0.11], [8.39, 0.58, 0.17], [5.2, 1.46, 5.73], [2.24, 2.11, 2.05], [6.85, 6.72, 9.94], [1.83, 8.27, 2.68], [8.11, 4.39, 5.17], [9.97, 9.91, 9.78], [5.46, 2.67, 10.23], [1.74, 2.51, 8.48], [6.3, 0.49, 9.66], [10.15, 1.81, 7.14], [10.5, 9.74, 3.07], [9.85, 7.61, 10.53], [6.5, 10.46, 1.35], [7.64, 9.07, 10.08], [1.35, 1.33, 5.84], [6.22, 5.96, 1.68], [1.48, 6.86, 0.63], [7.78, 1.87, 5.55], [9.86, 2.67, 4.75], [5.16, 3.88, 1.79], [9.2, 2.84, 0.65], [5.22, 6.37, 8.28], [2.64, 4.4, 1.71], [3.36, 0.19, 6.5], [10.1, 1.59, 9.48], [0.89, 2.88, 0.23], [8.34, 6.59, 1.21], [1.62, 5.53, 5.45], [4.71, 5.16, 10.53], [1.84, 9.92, 4.4], [4.16, 3.11, 3.79], [8.77, 5.33, 9.4], [3.69, 5.3, 4.21], [4.01, 3.99, 8.54], [6.47, 2.82, 3.8], [1.81, 4.9, 7.79]], "Fe": [[3.14, 6.77, 9.37], [0.57, 9.13, 0.89], [1.48, 5.94, 3.06], [8.85, 9.25, 1.4], [5.54, 7.45, 3.55], [1.72, 7.21, 7.22], [10.53, 0.84, 1.27], [3.92, 1.48, 8.57], [10.59, 3.92, 8.95], [6.4, 4.43, 8.82], [3.66, 5.78, 6.7], [10.39, 8.68, 7.57], [6.86, 2.13, 1.32], [3.29, 1.03, 4.17]], "Nb": [[9.83, 10.58, 5.5], [5.78, 4.14, 6.14], [8.61, 1.08, 3.02], [6.58, 8.39, 7.4], [8.12, 6.62, 4.24], [1.78, 0.53, 10.28], [8.28, 4.18, 2.65], [3.8, 6.78, 1.71], [10.47, 5.13, 0.81], [8.35, 0.09, 7.99], [3.14, 3.09, 6.23], [5.12, 8.73, 10.09], [7.53, 9.23, 3.78], [3.13, 7.71, 4.76], [0.12, 7.81, 4.85], [4.39, 9.58, 2.52], [8.44, 3.47, 7.4], [9.97, 5.9, 6.76]]}}, "density": {"method": "The volume that VASP's r²SCAN gave after the learned potential's quench.", "known_error": "Against 31 measured amorphous metals it was 3% high on average, and its root-mean-square error in a change was 9%.", "g_per_cm3": 8.73}}